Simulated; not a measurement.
{"formula": "Rb3AsSe4", "space_group": "Pnma", "property": "orbital make-up of the electronic states", "method": {"name": "r²SCAN+rVV10, with Löwdin's projections of the states", "program": "our DFT code", "known_error": "In our tests on 61 crystals, our DFT code and VASP agreed within 0.05 eV on a centre and 1 point on a share nine times in ten, but another choice of orbitals often changes a share by 10 to 60% of itself, and typically moves a centre by 0.1 eV, or by 0.3 for an early metal's d and 0.7 for a metal's p."}, "notes": ["Our DFT code projects the states on free atoms' orbitals, made orthogonal by Löwdin's method, and our own script averages over energy, so counts and shares are approximate.", "A shell's centre is the mean energy of the middle 80% of its filled states, over all its element's atoms, and its marks are the means around their 10% and 90% points. Its count includes its share of the bonds, so a formally empty shell has one too.", "Energies are from the valence-band top, and states are counted down to −17 eV. A shell may have gaps between its marks, so its centre is a mean and needn't be a level. Weight in a distant band can pull a mark far out, and the centre too.", "The shares of the highest filled and the lowest empty state are means over any states that are degenerate with them. Those within 0.3 eV can differ, since a flatter band nearby can outweigh that state.", "The rest of the states lies in shells that aren't named, such as most elements' outer s, or in no orbital, as between the atoms. Most metals' empty p shells aren't projected on, so their neighbours' counts and shares take in part of that weight.", "These states are calculated without spin–orbit coupling, which would split Rb 4p and Se 4p.", "The remaining notes are on the crystal's structure and ground state.", "The gap in r²SCAN+rVV10 is typically 20 to 30% too narrow, by our tests."], "values": {"filled_shells": {"Rb 4p": {"electrons_per_atom": 6.0, "centre_eV": -10.34, "lower_mark_eV": -10.7, "upper_mark_eV": -10.1}, "As 4s": {"electrons_per_atom": 1.5, "centre_eV": -12.06, "lower_mark_eV": -14.5, "upper_mark_eV": -8.4}, "As 4p": {"electrons_per_atom": 2.9, "centre_eV": null, "lower_mark_eV": null, "upper_mark_eV": -3.7}, "Se 4p": {"electrons_per_atom": 4.8, "centre_eV": -1.29, "lower_mark_eV": -4.4, "upper_mark_eV": -0.2}}, "shares_within_0.3_eV_of_the_valence_band_top_percent": {"Se 4p": 97, "the rest": 3}, "shares_within_0.3_eV_of_the_conduction_band_bottom_percent": {"Se 4p": 66, "As 4s": 23, "As 4p": 1, "the rest": 11}, "shares_of_the_highest_filled_state_percent": {"Se 4p": 98, "the rest": 2}, "shares_of_the_lowest_empty_state_percent": {"Se 4p": 58, "As 4s": 20, "the rest": 22}}, "structure": {"cell": {"a": 9.631, "b": 11.319, "c": 9.927}, "sites": [["Rb", "4c", 0.1479, 0.25, 0.0902], ["Rb", "8d", 0.0505, 0.5423, 0.305], ["As", "4c", 0.2265, 0.25, 0.5254], ["Se", "4c", 0.0098, 0.25, 0.4185], ["Se", "4c", 0.1948, 0.25, 0.7568], ["Se", "8d", 0.1537, 0.5793, 0.9664]], "relaxed_in": "r²SCAN+rVV10", "starting_structure": "a calculated one from the Materials Project"}, "ground_state": {"method": "r²SCAN+rVV10", "program": "our DFT code", "energy_above_hull_meV_per_atom": 0, "magnetic_order": "none"}, "notes_on_the_results": {"notes": ["Part of As 4p lies far down, among the s bands, which pull its lower mark down to −12.1 eV, and can pull its centre too, which comes out at −5.47 eV, so neither is given as a value.", "The highest energy at which Rb 4p holds most of the states is −10.00 eV, and the next band begins 1.25 eV above that."]}, "run_times": {"this_property": ["Our DFT code, r²SCAN+rVV10 single point with density of states (32 atoms, 3×3×3 k-mesh, 180-point k-mesh for the density of states): 2.1 min on 16 vCPUs (AMD EPYC)."]}}